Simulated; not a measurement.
{"formula": "Y2Cu3Ga", "space_group": "Fmmm", "property": "orbital make-up of the electronic states", "method": {"name": "r²SCAN, with Löwdin's projections of the states", "program": "our DFT code", "known_error": "In our tests on 61 crystals, our DFT code and VASP agreed within 0.05 eV on a centre and 1 point on a share nine times in ten, but another choice of orbitals often changes a share by 10 to 60% of itself, and typically moves a centre by 0.1 eV, or by 0.3 for an early metal's d and 0.7 for a metal's p."}, "notes": ["Our DFT code projects the states on free atoms' orbitals, made orthogonal by Löwdin's method, and our own script averages over energy, so counts and shares are approximate.", "A shell's centre is the mean energy of the middle 80% of its filled states, over all its element's atoms, and its marks are the means around their 10% and 90% points. Its count includes its share of the bonds, so a formally empty shell has one too.", "Energies are from the Fermi level, and states are counted down to −12 eV, or −17 for Y 4d, Ga 4s and Ga 4p. A shell may have gaps between its marks, so its centre is a mean and needn't be a level. Weight in a distant band can pull a mark far out, and the centre too.", "Densities of states are of both spins, and are converged to about 5%, except beside narrow peaks and in dips. Those at the Fermi level are averaged over about 0.1 eV, so beside a steep edge they take in its tail.", "The rest of the states lies in shells that aren't named, such as most elements' outer s, or in no orbital, as between the atoms. Most metals' empty p shells aren't projected on, so their neighbours' counts and shares take in part of that weight.", "The d shell of Y is wide enough to take in part of the neighbours' states, so its weight in the filled states and at the Fermi level can be too high."], "structure": {"cell": {"a": 7.339, "b": 8.421, "c": 14.689}, "sites": [["Y", "8f", 0.25, 0.25, 0.25], ["Y", "8g", 0.2405, 0, 0], ["Cu", "8i", 0, 0, 0.1669], ["Cu", "16m", 0, 0.2489, 0.4171], ["Ga", "8i", 0, 0, 0.3345]], "relaxed_in": "r²SCAN", "starting_structure": "a calculated one from the Alexandria database"}, "values": {"filled_shells": {"Y 4d": {"electrons_per_atom": 2.1, "centre_eV": -2.26, "lower_mark_eV": -5.3, "upper_mark_eV": -0.2}, "Cu 3d": {"electrons_per_atom": 9.7, "centre_eV": -3.18, "lower_mark_eV": -3.9, "upper_mark_eV": -2.4}, "Ga 4s": {"electrons_per_atom": 1.3, "centre_eV": -6.57, "lower_mark_eV": -7.9, "upper_mark_eV": -2.2}, "Ga 4p": {"electrons_per_atom": 2.8, "centre_eV": -2.14, "lower_mark_eV": -4.8, "upper_mark_eV": -0.3}}, "states_at_the_fermi_level_per_eV_per_atom": 0.62, "mean_states_per_eV_per_atom_in_ranges_from_the_fermi_level": {"−1.5 to 0 eV": 0.53, "−0.3 to 0 eV": 0.64, "0 to 0.3 eV": 0.67, "0 to 1.5 eV": 0.62}, "shares_at_the_fermi_level_percent": {"Y 4d": 47, "Ga 4p": 23, "Cu 3d": 10, "Ga 4s": 1, "the rest": 19}, "states_at_the_fermi_level_per_eV_per_atom_of_its_element": {"Y 4d": 0.88, "Cu 3d": 0.12, "Ga 4s": 0.027, "Ga 4p": 0.86}}, "ground_state": {"method": "r²SCAN", "program": "our DFT code", "energy_above_hull_meV_per_atom": 39, "magnetic_order": "none"}, "notes_on_the_results": {"notes": ["Within 1.5 eV of the Fermi level the density of states, per eV and atom and averaged over about 0.1 eV, is highest (0.79) at +0.35 eV. Within 1.5 eV of the Fermi level it is lowest (0.33) at −1.35 eV."]}, "run_times": {"this_property": ["Our DFT code, r²SCAN single point with density of states (12 atoms, 7×7×7 k-mesh, 13×13×13 k-mesh for the density of states): 53 s on 16 vCPUs (AMD EPYC)."]}}